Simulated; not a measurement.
{"material": "amorphous Sb₃₈Ge₂₃S₃₉", "nominal_atomic_percent": {"Ge": 23.0, "S": 39.0, "Sb": 38.0}, "how_its_cells_were_made": "A learned potential (a NEP) cooled 6 melts of about 100 atoms (starting temperature 1200 K) at 0.7 K/ps, under 0.3 GPa, and another, PET-MAD, annealed them. VASP, in r²SCAN+rVV10 without spin, then relaxed each glass's atoms and volume at 0 K. The melts were cooled under a load, which was chosen to bring six trial glasses near their measured densities. So fast a quench leaves more disorder than a real glass has, and the composition may really crystallise or unmix.", "cell": "Number 2 of 6. One cell's values scatter about the glass's.", "atoms_in_the_cell": {"Ge": 23, "S": 39, "Sb": 38}, "structure": {"method": "A learned potential's quench, last relaxed in r²SCAN+rVV10 by our DFT code.", "cubic_cell_side_angstrom": 14.096, "positions_angstrom": {"Ge": [[8.8, 3.6, 12.77], [4.74, 5.86, 6.95], [6.7, 10.09, 11.65], [9.12, 13.24, 12.06], [7.5, 5.34, 4.34], [12.01, 11.73, 13.85], [0.18, 2.63, 13.62], [13.94, 9.01, 11.71], [1.52, 1.24, 10.51], [7.58, 1.41, 2.86], [11.52, 5.34, 4.5], [9.86, 6.53, 1.42], [12.93, 5.01, 6.55], [6.85, 7.8, 8.95], [7.03, 1.78, 10.62], [3.41, 8.79, 13.35], [0.45, 9.31, 0.89], [8.78, 12.17, 3.93], [11.17, 9.44, 0.08], [10.27, 10.49, 10.82], [11.71, 13.06, 5.67], [6.47, 4.74, 2.08], [2.45, 6.96, 4.7]], "S": [[3.8, 13.8, 14.06], [10.88, 11.5, 7.08], [0.59, 2.85, 9.27], [0.02, 10.92, 13.34], [13.46, 5.98, 10.54], [3.19, 10.5, 11.73], [9.74, 13.95, 4.97], [9.89, 5.29, 11.58], [9.33, 2.84, 2.6], [10.3, 10.57, 3.46], [11.66, 8.55, 12.17], [6.0, 8.9, 13.66], [6.09, 2.59, 1.54], [1.65, 13.32, 9.58], [6.66, 0.34, 12.32], [7.83, 8.09, 10.92], [3.02, 7.25, 6.99], [5.81, 6.66, 5.15], [5.44, 9.52, 8.66], [6.66, 3.75, 11.57], [9.22, 8.53, 0.51], [0.71, 11.2, 7.0], [8.64, 12.43, 9.87], [12.55, 8.78, 1.78], [8.45, 7.73, 7.41], [0.87, 7.73, 13.45], [8.04, 5.41, 0.46], [0.11, 0.83, 12.18], [0.41, 8.07, 4.93], [3.53, 1.94, 11.09], [3.91, 3.82, 6.81], [3.71, 7.11, 11.54], [11.68, 8.29, 6.99], [5.77, 1.25, 8.84], [8.77, 10.91, 12.67], [11.58, 12.37, 11.73], [1.57, 4.35, 12.82], [5.8, 5.81, 8.91], [9.21, 1.85, 10.19]], "Sb": [[6.26, 1.77, 5.16], [13.58, 5.42, 2.75], [13.3, 2.6, 2.97], [12.56, 11.53, 3.65], [3.27, 8.94, 9.86], [10.89, 4.35, 8.09], [3.76, 3.34, 13.82], [2.7, 10.47, 1.88], [11.86, 4.0, 10.85], [1.77, 2.11, 1.68], [4.68, 11.86, 5.77], [6.98, 13.93, 7.19], [10.48, 2.85, 4.81], [13.97, 7.44, 7.23], [12.15, 5.66, 0.27], [1.73, 12.64, 3.45], [12.17, 13.61, 1.64], [4.34, 13.68, 11.75], [7.26, 10.63, 5.48], [5.75, 11.77, 1.41], [1.55, 4.9, 10.31], [1.05, 13.55, 0.86], [3.91, 9.35, 4.22], [9.53, 7.07, 4.02], [6.53, 9.38, 3.01], [10.44, 7.18, 8.79], [12.97, 0.38, 7.58], [2.65, 4.03, 4.67], [12.9, 11.68, 8.55], [4.52, 13.47, 3.42], [11.67, 2.87, 0.11], [4.2, 5.87, 1.11], [9.64, 0.09, 8.46], [5.96, 6.57, 12.89], [8.11, 3.67, 6.29], [8.25, 13.25, 1.57], [1.56, 13.51, 7.04], [0.25, 2.88, 5.72]]}}, "density": {"method": "The volume that VASP's r²SCAN+rVV10 gave after the learned potential's quench.", "known_error": "It was about 4% under the measured density in 32 chalcogenide glasses and films.", "g_per_cm3": 4.47}, "thermal_conductivity": {"method": "Calculated by the harmonic theory of Allen and Feldman, in r²SCAN+rVV10 without spin, by our plane-wave PAW DFT code. That relaxed the cell's atoms again at its volume, to 0.003 eV/Å, and found its force constants by perturbation theory, at 300 eV and Γ. They were interpolated to 4×4×4 wavevectors. The long-ranged forces of the Born charges are left out in this cell, where the filled and empty levels at that k-point, which may be a defect's, lie within 0.5 eV, and the levels there are smeared by 0.05 eV. A mode's diffusivity sums its couplings to the others by the heat flux, and we gave that sum's delta function a Gaussian's standard deviation of 0.46 meV, which is four spacings of the lower half of the modes. The modes have Bose–Einstein statistics, and the structure is frozen at every temperature. Anharmonicity, the long free paths of sound waves, any electrons' heat and a film's interfaces are left out.", "known_error": "It usually reads low, and it failed its check on changes. For about 35 chalcogenide glasses and films at room temperature, it gave a median of about 0.75 of the measured value, and 0.6 to 1.15 for eight in ten. Most bulk selenides read about 0.7, as did Ge₂Sb₂Te₅, the best-measured film, while one laboratory's films and two Te-rich glasses mostly read high. It followed the changes among bulk Ge–Ga–Se glasses, but among like tellurides it did worse than assuming none. Other temperatures are unchecked, and many such glasses soften or crystallise below 600 K.", "at_300_k_w_per_m_k": 0.16, "along_x_y_and_z_at_300_k_w_per_m_k": [0.197, 0.132, 0.151], "by_temperature_w_per_m_k": {"100 K": 0.142, "150 K": 0.152, "200 K": 0.156, "250 K": 0.159, "300 K": 0.16, "400 K": 0.161, "500 K": 0.162, "600 K": 0.162}}, "run_times": ["r²SCAN+rVV10 relaxation, perturbation theory and Allen–Feldman sums in our DFT code (100 atoms): 802 s on 16 vCPUs (AMD EPYC)."]}